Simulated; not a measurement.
{"formula": "Lu5Ge3", "space_group": "P6_3/mcm", "property": "relaxed structure and ground state", "method": {"name": "RPBE", "program": "dft", "in_general": "The crystal is relaxed with density functional theory in a plane-wave PAW code, using RPBE, a GGA functional, with spin. DFT starts from a learned potential's guess (PET-MAD or PET-OMat) where that lies near the starting structure, and from the starting structure too where the guess goes far. A few collinear magnetic orders are tried wherever a moment survives, and the relaxation keeps the starting symmetry unless such an order lowers it. All this is at 0 K, for perfectly ordered crystals, without zero-point energy, spin–orbit coupling, a Hubbard U or long-range dispersion forces."}, "structure": {"cell": {"a": 8.37, "c": 6.294}, "sites": [["Lu", "4d", "1/3", "2/3", 0], ["Lu", "6g", 0.2408, 0, 0.25], ["Ge", "6g", 0.6057, 0, 0.25]], "relaxed_in": "RPBE", "starting_structure": "a calculated one from the Materials Project", "before_relaxation": {"space_group": "P6_3/mcm", "cell": {"a": 8.233, "c": 6.204}, "sites": [["Lu", "4d", "1/3", "2/3", 0], ["Lu", "6g", 0.2412, 0, 0.25], ["Ge", "6g", 0.6064, 0, 0.25]]}}, "values": {"volume_Å3_per_atom": 23.86, "density_g_per_cm3": 9.5, "formation_energy_eV_per_atom": -0.744, "band_gap_eV": 0.0, "magnetic_order": "none"}, "notes_on_the_results": {"notes": ["Relaxed Lu₅Ge₃: space group P6_3/mcm, 16 atoms in the primitive cell, 23.86 Å³ per atom, 9.50 g/cm³", "Neighbours: Lu1 has 6 Ge at 3.02 Å and 8 Lu (2 at 3.15 and 6 at 3.61 Å). Lu2 has 5 Ge (2 at 2.88, 1 at 3.05 and 2 at 3.40 Å) and 10 Lu (2 at 3.49, 4 at 3.61 and 4 at 3.74 Å). Ge has 9 Lu at 2.88 to 3.40 Å. The shortest Ge–Ge distance is 3.61 Å.", "Formation energy: −0.744 eV per atom, from hcp Lu (space group P6_3/mmc) and Ge (space group Fd-3m).", "Magnetism: no moments. No lower state came from starting with parallel spins.", "Band gap (RPBE): none, so it is a metal. The density of states at the Fermi level, averaged over about 0.1 eV, is 0.49 per eV per atom."]}, "run_times": {"this_calculation": ["RPBE single point, 5 runs (16 atoms): from 14 s (36 k-points, spin-polarised) to 24 s (150 k-points, spin-polarised, light settings) on 4 vCPUs (AMD EPYC), summing to 94 s.", "RPBE relaxation (16 atoms, 150 k-points, 6 steps): 11 s on 16 vCPUs (AMD EPYC).", "RPBE single point with band energies (16 atoms, 175 k-points, bands at 78 k-points): 23 s on 16 vCPUs (AMD EPYC).", "Together these used 15 vCPU-minutes."]}}